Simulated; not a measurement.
{"formula": "Ga4SbAs3", "space_group": "P-43m", "property": "point defect", "of": {"defect": "As on Ga's site"}, "method": {"name": "r²SCAN+rVV10 supercell at one k-point, searched from several starting structures in PBEsol, corrected for its size, and set against HSE06's band edges, with the energies of the states that are stable or nearly so from a larger supercell of 96 atoms", "program": "VASP 6.6.1, with our DFT code for the band edges and the permittivity, and pydefect 0.10.1 for the correction", "known_error": "This sort of defect wasn't checked systematically, but donors' levels deeper than 0.1 eV were 0.4 eV from measured ones on average, and anion vacancies' 0.6 eV; formation energies were 0.5 eV off for Schottky and Frenkel pairs, nearly all in halides, and a like calculation of neutral oxygen vacancies was 0.8 eV off; those tests had no larger supercell."}, "notes": ["Charges from +2 to 0 were calculated, in a supercell of 48 atoms whose images lie 10.0 Å apart. There, at one mean-value k-point, away from Γ, VASP relaxed nine defect structures with PBEsol, and then, with r²SCAN+rVV10, the best at each charge that the defect held. A relaxation stops, often at its first step in the second functional, once it is predicted to gain under 4 meV more in the first or 8 meV in the second, and that gain is counted. One that runs out of steps may have up to 50 meV left. The size correction (after Kumagai and Oba) uses a static permittivity of 13.4, from our DFT code's perturbation theory with r²SCAN. That functional gives this crystal a direct gap of only 0.49 eV, so the permittivity is a rough one, from a coarse k-mesh that avoids the points of high symmetry.", "The remaining notes are on the crystal's structure and ground state.", "With spin–orbit coupling a gap in r²SCAN+rVV10 is usually too narrow, so it needn't be nearer the real one than the gap without."], "caution": "Some of these results are doubtful; see the notes after them.", "structure": {"cell": {"a": 5.764}, "sites": [["Ga", "4e", 0.2584, 0.2584, 0.2584], ["Sb", "1a", 0, 0, 0], ["As", "3c", 0, 0.5, 0.5]], "relaxed_in": "r²SCAN+rVV10", "starting_structure": "an ordered model of a disordered alloy, made by putting other elements into a structure from the Materials Project or the Crystallography Open Database and relaxing it with the learned potential PET-OMat"}, "values": {"host_band_gap_eV": 0.83, "stable_charges": [2, 1, 0], "further_charges_may_be_stable": true, "transition_levels": [{"charges": "+2/+1", "above_valence_band_eV": 0.1, "below_conduction_band_eV": 0.73}, {"charges": "+1/0", "above_valence_band_eV": 0.44, "below_conduction_band_eV": 0.38}], "formation_energy_with_fermi_level_at_valence_band_top_eV": {"+2": 1.61, "+1": 1.7, "0": 2.15}, "formation_energy_with_fermi_level_in_mid_gap_eV": 2.12, "growth_for_these_energies": {"favours_the_defect": "most", "chemical_potentials_from_elements_at_0_K_eV": {"As": -0.47, "Ga": -0.41}, "in_equilibrium_with": ["the phases into which the crystal would decompose, in its place", "elemental Sb", "solid GaAs from the Materials Project"]}, "opposite_growth": {"chemical_potentials_from_elements_at_0_K_eV": {"As": -0.88, "Ga": 0.0}, "in_equilibrium_with": ["the phases into which the crystal would decompose, in its place", "elemental Ga", "solid GaSb from the Materials Project"], "adds_to_formation_energy_eV": 0.83}, "unpaired_electrons": {"+2": 0, "+1": 1, "0": 0}, "capture_of_a_carrier": {"charge_before": 0, "captures": "hole", "zero_phonon_line_eV": 0.44, "relaxation_energy_eV": 0.11, "mean_phonon_energy_meV": 21, "huang_rhys_factor": 5.4, "classical_barrier_to_nonradiative_capture_eV": 0.25, "emission_peak_if_radiative_eV": 0.33, "emission_width_at_300_K_eV": 0.18}}, "ground_state": {"method": "r²SCAN+rVV10", "program": "our DFT code", "energy_above_hull_meV_per_atom": 29, "magnetic_order": "none"}, "notes_on_the_results": {"notes": ["Aligned by the mean electrostatic potential, HSE06's valence-band top lies 0.15 eV below r²SCAN+rVV10's, and its conduction-band bottom 0.24 eV above r²SCAN+rVV10's, whose gap is 0.45 eV with the supercell's settings. These values leave out spin–orbit coupling, which narrows the ground state's gap by 0.14 eV. Unless it is said below, a deep level stays put while those edges move, so its depth changes by that edge's shift.", "With r²SCAN+rVV10, VASP also relaxed the states that are stable or nearly so in a larger supercell, of 96 atoms whose images lie 14.1 Å apart, and corrected them likewise. That changed their energies by −0.02 eV at +2, −0.05 eV at +1 and −0.10 eV at 0. The results include those changes, while the structures, the relaxation that follows a capture and any other state's energy are the first cell's. Counting from the valence-band top, the first cell alone gave (+2/+1) at 0.13 eV; (+1/0) at 0.49 eV.", "At a charge of +2, it has 3 As at 2.50 Å and 1 Sb at 2.62 Å, where Ga had 3 As at 2.47 Å and 1 Sb at 2.58 Å. At a charge of +1, with one unpaired electron and 68% of the atoms' spin on four As, it has 3 As at 2.55 to 2.58 Å and 1 Sb at 2.64 Å, where Ga had 3 As at 2.47 Å and 1 Sb at 2.58 Å. At a charge of 0, it has 3 As at 2.59 to 2.64 Å and 1 Sb at 2.65 Å, where Ga had 3 As at 2.47 Å and 1 Sb at 2.58 Å.", "These energies put the crystal 29 meV per atom above its competing phases of other formulas, which is within the functional's error, so it is taken as level with them, which narrows the chemical potentials' range or fixes them.", "At a charge of 0 the defect can capture a hole from the valence-band top, which frees 0.44 eV. The atoms then move, by 2.7 amu^½ Å in mass-weighted distance, and give 0.11 eV to phonons, so the emission peaks at 0.33 eV. Of that relaxation, 0.02 eV is the correction for the cell's size, mostly for the ions' polarisation beyond it. The motion and its forces are only those within the cell. By the forces that set off that motion, the phonons' mean energy is 21 meV, and so the Huang–Rhys factor is 5.4. That makes the band 0.11 eV wide at half its height in the cold, and 0.18 eV at 300 K. The two states' parabolas cross 0.25 eV up, which is the classical barrier to capture without light. Any error in HSE06's gap passes into these energies. Stiff modes rule the phonons' mean energy, so the Huang–Rhys factor is a lower bound. In our tests in GaN, this method's emission peaks were 0.15 to 0.9 eV too low.", "No run was made at a negative charge, since the search stops where PBEsol shows no level of the defect's own for more electrons, so such a state isn't ruled out. That near the valence-band top, and at so high a charge, (+2/+1) may not lie in the gap at all, given the error of the correction for the cell's size.", "The level (+2/+1) lies inside r²SCAN's own valence band, and would leave the gap if it moved with that edge to HSE06's. Only the nearest neighbours are listed, so longer bonds may be left out.", "The remaining notes are on the crystal's structure and ground state.", "In r²SCAN+rVV10, a gap as narrow as this crystal's is often half the real one, or less."]}, "run_times": {"this_property": ["Our DFT code, r²SCAN single point, 2 runs (8 atoms): 6 s (54 k-points) and 8 s (256 k-points) on 4 vCPUs (AMD EPYC).", "Our DFT code, r²SCAN single point with band energies, 3 runs (8 atoms): from 4 s (5×5×5 k-mesh, bands at 4 k-points) to 14 s (128 k-points, bands at 48 k-points) on 4 vCPUs (AMD EPYC), summing to 25 s.", "Our DFT code, HSE06 single point with band energies (8 atoms, 5×5×5 k-mesh, bands at 1 k-point): 26 s on 16 vCPUs (AMD EPYC).", "Our DFT code, r²SCAN DFPT permittivity and Born charges with their ground state (8 atoms, 54 k-points): 3.7 min on 4 vCPUs (Intel Xeon Platinum 8259CL).", "Our DFT code, r²SCAN DFPT Γ-point phonons with their ground state (8 atoms, 54 k-points): 6.3 min on 4 vCPUs (AMD EPYC 9R45).", "pydefect, finite-size charge corrections, 10 runs: 2 to 3 s each on 4 vCPUs (AMD EPYC), summing to 21 s.", "Its runs, timed or not, include those on the perfect crystal, and any on an element, but not those behind its hull of competing phases."]}}